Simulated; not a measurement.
{"material": "amorphous SiO₂/largely crystalline HfO₂ with an oxide layer of 75% Na and 25% Dy", "family": "dipole layers between amorphous silica and largely crystalline hafnia", "design": {"dopant": "Na", "codopant": "Dy", "share": 25}, "added_cations_1e14_per_cm2": {"Dy": 1.81, "Na": 5.44}, "method": "Learned potentials made this structure. NEP89 quenched the two films, and PET-MAD relaxed them, and then, with every mass set to 25 u, melted the middle of the stack at 5000 K, held it at 3200 K for 4.5 ps, cooled it to 1400 K in 9 ps and then to 100 K, and relaxed it. r²SCAN in our DFT code at 500 eV (PAW, Γ point, dipole correction) then relaxed it for up to 12 steps, towards 0.12 eV/Å. Atoms tagged 0 stayed where the potentials put them, and those tagged 2 moved as one body. The undoped stacks' and crystalline oxides' values were calculated beforehand in our DFT code, with the same PAW files. A threshold shift is the vacuum step of a blank, which is the same stack with a layer of HfO₂, less this stack's. The learned potential is poor for open 4f shells, so it melted Y in place of Dy, and only the DFT relaxation tells the two apart. There Dy is trivalent, with its 4f electrons held in the core, so their levels are left out of the gap.", "check_against_measurements": "This method missed its check: for six elements, differences between mean shifts were 0.32 V off, where 0.25 was allowed and predicting no change gives 0.44. That supports a large change's direction, and not its size. The other quantities are unchecked. Measured with Dy alone, in other stacks: about −0.25 V from a 1 nm cap, of which an unknown share reached the interface (Van Elshocht et al., Journal of Vacuum Science and Technology B 27, 209, 2009). No measured shift was compared for Na.", "limits": "There is no silicon channel, gate metal or fixed charge, and the layer was put at the interface by hand. The potentials have no explicit long-range electrostatics. PET-MAD's energies favour large dipoles more than r²SCAN's do, so it probably exaggerates differences between layers. The slab's free faces can set its gap. The melt's height is fixed by an assumed volume for each oxide, which the added thickness mostly repeats.", "note": "This is one small glass. Its step scatters from glass to glass by 0.6 to 1.2 V, depending on the layer, so only the mean of many is a prediction. A state's shares are as our DFT code divides it among the atoms, and another division would give other shares.", "caution": "Some of these results are doubtful; see the notes after them.", "zero_of_the_shifts": "The blank only adds HfO₂ to HfO₂, which should shift nothing, yet its vacuum step lies 0.26 ± 0.05 V from that of the stack with no layer, for an unknown cause. So the zero of these shifts is unsure by about that much, and those from the blank were mostly more negative than the measured ones.", "threshold_shift_of_all_cells_V": {"mean": -1.34, "standard_error": 0.082, "cells": 127, "mean_from_the_stack_with_no_layer": -1.087}, "r2SCAN": {"vacuum_step_hafnia_less_silica_eV": 0.521, "slab_gap_eV": 3.026, "highest_filled_state_shares": {"O": 0.95, "Si": 0.0, "Hf": 0.05, "Na": 0.0, "Dy": 0.0}, "lowest_empty_state_shares": {"O": 0.54, "Si": 0.44, "Hf": 0.0, "Na": 0.02, "Dy": 0.0}, "threshold_shift_V": -2.046, "largest_force_left_eV_per_angstrom": 0.092, "dopants": {"Dy": {"effective_coordination_number": 4.72, "oxygen_bond_angstrom": 2.227, "share_of_its_oxygens_on_Si": 0.56, "share_of_its_oxygens_on_Hf": 0.44}, "Na": {"effective_coordination_number": 4.49, "oxygen_bond_angstrom": 2.367, "share_of_its_oxygens_on_Si": 0.77, "share_of_its_oxygens_on_Hf": 0.42}}, "Si_O_Si_bridges": 41, "oxygens_on_one_Si": 14, "O_O_bonds": 0}, "structure_from_the_learned_potentials": {"cell_angstrom": [10.5, 10.5, 28.0], "elements": "O Si Si O O O Si O O O O Si O Si Si O Si Si O O O Si Si O O O O O O O O O Si O O O Si Si O O O Si O O O O Si O Si O Si O O O O Si O O Si Si O O Si Si O O Si O Si O O O Hf O O Hf O O Hf O O O Hf Hf Hf O O Hf O O Hf O O Hf O O O Hf O O O O O O Hf Hf O O O O O O O O O O O Hf Hf O O O O O O Hf Hf O O Hf O O Hf Hf Hf O O O O Hf O Hf Hf Hf Na O O Dy O Na Na Dy O O Na O Na Na", "tags": "11011110011110101111101110110111100101000000001100000110011111001001000012212211222112212211122211111112211121121222122111212212221122222111122111111111111111", "positions_angstrom": [[4.433, 1.788, 9.591], [0.889, 7.46, 9.056], [0.545, 3.571, 8.655], [1.764, 2.462, 8.956], [0.123, 4.035, 10.14], [6.335, 3.359, 12.325], [2.594, 2.904, 13.028], [4.433, 6.752, 5.068], [5.133, 9.379, 5.564], [8.938, 9.945, 10.696], [4.865, 5.549, 9.309], [0.247, 1.5, 13.72], [2.397, 6.289, 16.556], [8.955, 9.348, 6.705], [5.241, 9.567, 11.687], [5.259, 4.156, 5.124], [1.807, 6.938, 15.177], [6.986, 7.209, 12.77], [6.558, 8.587, 11.905], [2.313, 0.328, 10.246], [8.744, 3.844, 11.72], [8.358, 6.497, 7.958], [4.24, 7.76, 13.658], [1.896, 1.46, 13.576], [2.73, 2.77, 11.398], [4.256, 7.725, 7.506], [7.212, 5.928, 11.816], [10.297, 2.519, 14.862], [6.817, 6.023, 7.882], [5.612, 6.864, 13.61], [5.451, 0.494, 12.32], [4.032, 3.159, 13.665], [5.522, 0.625, 9.262], [9.848, 2.943, 7.681], [9.446, 10.3, 7.919], [4.029, 8.57, 12.214], [4.066, 5.213, 5.502], [2.823, 1.813, 10.094], [5.896, 3.523, 7.535], [5.955, 1.586, 5.609], [10.474, 4.151, 5.392], [6.244, 3.152, 5.989], [1.408, 8.662, 7.742], [2.59, 8.597, 5.501], [10.284, 9.016, 5.779], [8.441, 7.936, 7.279], [7.226, 4.334, 11.468], [9.45, 1.805, 9.827], [6.064, 0.06, 6.223], [7.864, 3.404, 5.802], [1.165, 8.214, 6.209], [2.559, 4.74, 5.055], [1.379, 4.453, 7.558], [7.134, 0.869, 9.397], [1.586, 4.058, 13.488], [1.242, 4.994, 6.006], [0.971, 6.608, 6.038], [2.373, 6.584, 8.931], [9.785, 2.879, 11.002], [8.705, 0.399, 9.443], [5.111, 9.75, 10.074], [7.023, 4.216, 9.831], [9.262, 3.897, 6.466], [3.867, 6.323, 8.295], [1.009, 8.052, 10.499], [5.434, 0.229, 7.722], [4.122, 8.143, 5.908], [9.842, 6.791, 8.912], [6.134, 4.733, 8.596], [9.126, 5.378, 7.108], [7.634, 10.082, 6.066], [3.843, 5.244, 7.101], [1.809, 10.381, 18.664], [5.566, 7.658, 21.129], [5.565, 10.381, 20.935], [0.857, 4.059, 15.584], [9.066, 7.657, 21.127], [7.318, 5.171, 22.89], [5.706, 10.342, 18.901], [5.757, 6.098, 17.126], [9.068, 10.38, 20.936], [0.315, 2.73, 22.94], [9.066, 3.878, 22.517], [6.941, 7.65, 17.597], [9.192, 5.411, 18.537], [3.815, 5.172, 22.89], [9.064, 2.407, 21.127], [5.669, 5.018, 18.77], [3.815, 7.98, 22.942], [7.316, 2.73, 22.945], [9.033, 0.153, 18.712], [0.277, 1.049, 19.338], [0.528, 6.001, 14.838], [9.067, 9.127, 22.519], [0.317, 7.979, 22.942], [0.317, 10.422, 22.892], [7.474, 8.822, 15.98], [3.773, 1.959, 16.929], [6.514, 3.044, 15.396], [7.484, 9.218, 18.851], [7.598, 4.07, 18.372], [7.267, 6.411, 19.288], [10.37, 9.486, 17.756], [0.315, 5.172, 22.89], [2.067, 3.877, 22.516], [5.81, 9.984, 15.692], [2.469, 8.548, 18.499], [5.791, 0.932, 17.188], [7.316, 10.42, 22.892], [3.791, 0.833, 19.075], [2.621, 3.431, 16.258], [9.068, 5.131, 20.932], [10.133, 10.495, 13.82], [2.067, 10.38, 20.935], [5.567, 5.132, 20.934], [5.567, 2.406, 21.13], [8.651, 1.268, 17.13], [5.567, 3.878, 22.517], [7.316, 6.542, 21.416], [4.436, 1.075, 15.196], [7.202, 1.251, 19.304], [2.228, 0.73, 16.967], [2.067, 2.406, 21.127], [6.992, 0.447, 14.336], [3.816, 2.73, 22.943], [3.816, 1.291, 21.418], [7.145, 2.506, 17.213], [7.317, 7.979, 22.944], [2.065, 5.131, 20.934], [2.066, 9.127, 22.518], [0.354, 6.399, 19.259], [3.94, 6.129, 19.278], [0.315, 6.542, 21.416], [5.567, 9.128, 22.519], [0.315, 1.291, 21.417], [2.066, 7.658, 21.126], [3.816, 10.421, 22.893], [4.417, 8.883, 14.765], [10.361, 1.944, 12.166], [2.213, 6.68, 18.509], [5.286, 8.944, 17.493], [7.315, 1.292, 21.418], [3.816, 6.542, 21.416], [5.728, 2.102, 13.803], [1.159, 0.373, 8.233], [5.061, 3.319, 17.91], [8.837, 6.87, 17.196], [8.239, 9.946, 12.832], [10.289, 4.404, 17.246], [2.515, 10.252, 14.945], [4.622, 4.89, 15.427], [9.7, 8.473, 15.934], [2.973, 6.804, 13.982], [1.291, 8.437, 15.273], [3.07, 8.801, 9.982], [8.293, 7.804, 13.488], [0.879, 5.901, 12.316], [0.73, 9.974, 11.528]]}, "structure_after_r2SCAN": {"cell_angstrom": [10.5, 10.5, 28.0], "elements": "O Si Si O O O Si O O O O Si O Si Si O Si Si O O O Si Si O O O O O O O O O Si O O O Si Si O O O Si O O O O Si O Si O Si O O O O Si O O Si Si O O Si Si O O Si O Si O O O Hf O O Hf O O Hf O O O Hf Hf Hf O O Hf O O Hf O O Hf O O O Hf O O O O O O Hf Hf O O O O O O O O O O O Hf Hf O O O O O O Hf Hf O O Hf O O Hf Hf Hf O O O O Hf O Hf Hf Hf Na O O Dy O Na Na Dy O O Na O Na Na", "tags": "11011110011110101111101110110111100101000000001100000110011111001001000012212211222112212211122211111112211121121222122111212212221122222111122111111111111111", "positions_angstrom": [[4.471, 1.824, 9.524], [0.897, 7.478, 9.058], [0.545, 3.571, 8.655], [1.765, 2.446, 8.885], [0.16, 4.006, 10.158], [6.284, 3.614, 12.195], [2.618, 2.959, 12.894], [4.433, 6.752, 5.068], [5.133, 9.379, 5.564], [9.018, 9.949, 10.67], [4.865, 5.539, 9.306], [0.344, 1.535, 13.753], [2.572, 6.445, 16.518], [8.955, 9.348, 6.705], [5.286, 9.666, 11.678], [5.259, 4.156, 5.124], [2.035, 7.019, 15.097], [7.165, 7.305, 12.604], [6.667, 8.777, 11.935], [2.381, 0.316, 10.137], [8.766, 3.873, 11.723], [8.358, 6.497, 7.958], [4.476, 7.796, 13.592], [1.964, 1.492, 13.441], [2.73, 2.796, 11.272], [4.256, 7.725, 7.506], [7.344, 6.085, 11.546], [10.457, 2.581, 14.878], [6.817, 6.023, 7.882], [5.84, 6.892, 13.478], [5.274, 0.634, 12.238], [4.046, 3.261, 13.517], [5.555, 0.643, 9.254], [9.848, 2.943, 7.681], [9.446, 10.3, 7.919], [4.148, 8.56, 12.148], [4.066, 5.213, 5.502], [2.858, 1.816, 10.003], [5.896, 3.523, 7.535], [5.955, 1.586, 5.609], [10.474, 4.151, 5.392], [6.244, 3.152, 5.989], [1.408, 8.662, 7.742], [2.59, 8.597, 5.501], [10.284, 9.016, 5.779], [8.441, 7.936, 7.279], [7.299, 4.461, 11.364], [9.471, 1.821, 9.831], [6.064, 0.06, 6.223], [7.864, 3.404, 5.802], [1.165, 8.214, 6.209], [2.559, 4.74, 5.055], [1.379, 4.453, 7.558], [7.169, 0.887, 9.379], [1.54, 4.062, 13.302], [1.242, 4.994, 6.006], [0.971, 6.608, 6.038], [2.376, 6.585, 8.922], [9.801, 2.869, 11.033], [8.737, 0.408, 9.441], [5.177, 9.764, 10.051], [7.123, 4.221, 9.744], [9.262, 3.897, 6.466], [3.867, 6.323, 8.295], [1.032, 8.086, 10.49], [5.434, 0.229, 7.722], [4.122, 8.143, 5.908], [9.86, 6.794, 8.9], [6.134, 4.733, 8.596], [9.126, 5.378, 7.108], [7.634, 10.082, 6.066], [3.843, 5.244, 7.101], [2.06, 10.637, 18.501], [5.841, 7.934, 20.934], [5.84, 10.657, 20.74], [1.036, 4.164, 15.491], [9.34, 7.933, 20.932], [7.592, 5.447, 22.695], [5.998, 10.589, 18.707], [6.046, 6.358, 16.913], [9.343, 10.657, 20.74], [0.59, 3.007, 22.745], [9.34, 4.154, 22.322], [7.252, 7.895, 17.36], [9.439, 5.677, 18.368], [4.09, 5.448, 22.695], [9.338, 2.683, 20.932], [5.933, 5.29, 18.567], [4.09, 8.256, 22.747], [7.59, 3.006, 22.75], [9.298, 0.474, 18.54], [0.544, 1.368, 19.14], [0.787, 6.074, 14.707], [9.342, 9.404, 22.324], [0.591, 8.256, 22.746], [0.591, 10.698, 22.697], [7.749, 9.071, 15.681], [4.014, 2.163, 16.798], [6.649, 3.227, 15.187], [7.783, 9.5, 18.599], [7.829, 4.336, 18.167], [7.534, 6.697, 19.077], [10.659, 9.771, 17.646], [0.589, 5.448, 22.695], [2.341, 4.154, 22.321], [6.047, 10.196, 15.509], [2.721, 8.808, 18.289], [6.048, 1.17, 16.996], [7.59, 10.696, 22.697], [4.061, 1.106, 18.866], [2.825, 3.609, 16.102], [9.342, 5.407, 20.737], [10.298, 10.509, 13.975], [2.341, 10.656, 20.74], [5.841, 5.408, 20.739], [5.841, 2.683, 20.934], [8.841, 1.484, 16.907], [5.841, 4.154, 22.322], [7.59, 6.819, 21.221], [4.62, 1.223, 15.062], [7.46, 1.525, 19.11], [2.464, 0.935, 16.783], [2.341, 2.682, 20.932], [7.117, 0.652, 14.023], [4.091, 3.007, 22.748], [4.09, 1.567, 21.223], [7.365, 2.764, 17.01], [7.591, 8.256, 22.749], [2.34, 5.408, 20.738], [2.341, 9.404, 22.322], [0.588, 6.667, 19.083], [4.241, 6.423, 19.1], [0.59, 6.818, 21.221], [5.841, 9.404, 22.324], [0.589, 1.568, 21.222], [2.34, 7.934, 20.93], [4.09, 10.698, 22.698], [4.72, 8.992, 14.61], [10.249, 1.86, 12.217], [2.469, 6.943, 18.425], [5.584, 9.186, 17.299], [7.59, 1.568, 21.223], [4.09, 6.819, 21.221], [5.781, 2.267, 13.63], [1.162, 0.368, 8.2], [5.301, 3.597, 17.698], [9.146, 7.146, 16.997], [8.471, 9.98, 12.833], [10.479, 4.573, 17.123], [2.796, 10.359, 14.818], [4.844, 5.074, 15.308], [10.026, 8.85, 15.826], [3.278, 6.806, 14.006], [1.56, 8.535, 15.089], [3.136, 8.77, 10.005], [8.538, 7.801, 13.247], [0.622, 5.968, 12.346], [0.896, 10.017, 11.538]]}, "notes_on_the_results": {"known_limit": "Where our DFT code holds a lanthanide's 4f shell in the core, it uses pslibrary's PAW files with an added f projector. That projector was set by agreement with VASP, so a repeat in VASP isn't wholly independent. "}, "run_times": ["melt and quench of 2 cells with the learned potential PET-MAD, 64 runs (158 atoms): 2,603 to 5,170 s each on 4 vCPUs (AMD EPYC, Intel Xeon).", "r²SCAN relaxation in our DFT code, 127 runs (158 atoms): 119 to 779 s each on 16 vCPUs (AMD EPYC, Intel Xeon).", "HSE06 single point in our DFT code, 4 runs (158 atoms): 431 to 1,361 s each on 16 vCPUs (AMD EPYC, Intel Xeon)."]}